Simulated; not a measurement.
{"formula": "AgP2", "space_group": "P2_1/c", "property": "band gap", "method": {"name": "HSE06, without phonons or spin–orbit coupling, but for the values that name the coupling", "program": "dft", "known_error": "In our tests on 80 compounds of Cu or Ag, HSE06 missed the measured gap by 0.35 eV on average, and was usually too narrow."}, "notes": ["HSE06's band edges were sought on its k-mesh, at points where the ground state's bands lie at or near their edges, and where its own levels pointed to a narrower gap. So a place that symmetry doesn't fix is usually taken from those bands, and is only rough.", "Coordinates of k are in the reciprocal axes of the conventional cell."], "structure": {"cell": {"a": 6.21, "b": 5.085, "c": 7.842, "beta": 113.32}, "sites": [["Ag", "4e", 0.1421, 0.0495, 0.4018], ["P", "4e", 0.2761, 0.7297, 0.7001], ["P", "4e", 0.4114, 0.094, 0.0844]], "relaxed_in": "r²SCAN", "starting_structure": "a measured one from the Crystallography Open Database"}, "values": {"band_gap_eV": 1.23, "gap_type": "indirect", "valence_top_at": "zone-boundary point k = (0.5, 0, 0)", "conduction_bottom_at": "near k = (0.08, 0, 0.2)", "least_direct_gap_eV": 1.35, "least_direct_gap_at": "zone-boundary point k = (0.5, 0, 0)", "band_gap_with_spin_orbit_eV": 1.23}, "ground_state": {"method": "r²SCAN", "program": "dft", "energy_above_hull_meV_per_atom": 0, "band_gap_eV": 0.81, "magnetic_order": "none"}, "notes_on_the_results": {"notes": ["Spin–orbit coupling doesn't change the gap in r²SCAN on this structure, and so is taken not to change HSE06's."]}, "run_times": {"this_property": ["HSE06 single point with band energies (12 atoms, 72 k-points, bands at 6 k-points): 1.7 min on 16 vCPUs (AMD EPYC).", "r²SCAN+SOC single point with band energies (12 atoms, 72 k-points, with a search for the band edges): 3.3 min on 16 vCPUs (AMD EPYC).", "Together these used 79 vCPU-minutes.", "Of these, the runs added for a study of the band edges with spin–orbit coupling used 53 vCPU-minutes."]}}